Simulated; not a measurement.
{"formula": "FrFeVF6", "space_group": "Imma", "property": "refractive index and optical absorption", "method": {"name": "r²SCAN+U by independent particles, moved to HSE06's gap, without excitons, local fields, phonons or spin–orbit coupling", "program": "dft", "known_error": "We have no test on magnets, and in our tests on 54 other crystals with direct gaps over 1.2 eV, it missed the refractive index measured below the gap by 3% on average."}, "notes": ["In a magnet one shift for all transitions is crude, and those within an ion's own shell, which colour many such crystals, are missing.", "HSE06 can hold up moments and open a false gap in a compound that is really a metal, as many with one d electron or a mixed valence are.", "The onsets share the error of HSE06's gap. In our tests on 44 magnetic insulators of 3d metals, HSE06 missed the measured gap, mostly an edge of absorption, by 0.7 eV on average, and was usually too wide.", "The remaining notes are on the crystal's structure and ground state.", "Nearly all the compounds of Fr from which the hull is built are copies of like elements' compounds, so a missing competing phase is likelier than usual.", "In our tests on five chlorides and bromides, the gap in r²SCAN with a U was up to 1.5 eV too narrow. We have tested no fluoride, whose gap may be several eV too narrow.", "r²SCAN+U can choose the wrong magnetic order, or give one to a crystal that really has none."], "structure": {"cell": {"a": 7.337, "b": 7.59, "c": 10.564}, "sites": [["Fr", "4e", 0, 0.25, 0.628], ["Fe", "4c", 0.25, 0.25, 0.25], ["V", "4a", 0, 0, 0], ["F", "4e", 0, 0.25, 0.3245], ["F", "4e", 0, 0.25, 0.9411], ["F", "16j", 0.186, 0.045, 0.123]], "relaxed_in": "r²SCAN+U (U = 2.5 eV on Fe and 1 eV on V)", "starting_structure": "a guess, made by putting other elements into another crystal's structure, with its cell estimated from like compounds, by learned potentials and a fit to DFT's volumes"}, "values": {"refractive_index_at_long_wavelengths": 1.56, "electronic_permittivity": 2.43, "refractive_index_at_589_nm": 1.58, "refractive_index_at_589_nm_by_polarisation": {"along a": 1.59, "along b": 1.56, "along c": 1.6}, "birefringence_at_long_wavelengths": 0.033, "birefringence_at_589_nm": 0.038, "abbe_number": null, "onset_of_direct_absorption_at_1_per_μm_eV": 2.36, "onset_above_band_gap_eV": 0.01, "onset_of_direct_absorption_at_10_per_μm_eV": 6.38, "direct_absorption_at_589_nm_per_μm": 0, "efficiency_of_an_ideal_solar_cell_0.5_μm_thick_by_direct_absorption_percent": 1.3}, "ground_state": {"method": "r²SCAN+U", "program": "dft", "energy_above_hull_meV_per_atom": 0, "magnetic_order": "antiferromagnetic"}, "notes_on_the_results": {"notes": ["Every transition is moved up by 0.99 eV, which makes the least direct gap 2.36 eV, as in HSE06. That is also its band gap.", "The transition across r²SCAN+U's least direct gap is forbidden or nearly so: its Kane energy 2|p|²/m is under 0.01 eV. No transition at that point up to 3.0 eV higher has a mean Kane energy of 1 eV.", "Up to 9 eV, the mean ε₂, smoothed by 0.1 eV, has peaks of 0.22 at 4.4 eV, 0.31 at 5.7 eV, 0.78 at 6.9 eV and 0.71 at 8.1 eV.", "The mean index doesn't rise from 656 nm to 486, where it is 1.57 and 1.57, so it has no Abbe number.", "Sunlight (AM1.5G) offers 8.1 mA/cm² above the band gap of 2.36 eV, of which a film 500 nm thick on a mirror, with no reflection at its front, absorbs 0.7. With only the radiative loss of a perfect absorber with that gap, a film's efficiency would be 1.3%."]}, "run_times": {"this_property": ["HSE06 single point (36 atoms, 8 k-points, spin-polarised): 78 s on 32 vCPUs (Intel Xeon).", "r²SCAN+U single point with independent-particle optics, 2 runs (36 atoms, 64 k-points, spin-polarised): 4.6 min (1 k-point for the optics, 88 empty bands) and 66 min (160 empty bands, k·p interpolation between the k-points) on 16 vCPUs (Intel Xeon).", "Together these used 20 vCPU-hours."]}}